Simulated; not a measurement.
{"formula": "MnNb3Se6", "space_group": "P6_322", "property": "surface energy and work function", "of": {"face": "(1 0 -1 0)", "termination": "half a plane of Nb2Se4, with MnNb2Se4 at 1.75 Å beneath it as cut"}, "method": {"name": "r²SCAN on a slab", "program": "dft", "known_error": "In our r²SCAN tests on four faces of Fe and Ni, work functions were 0.25 to 1.0 eV too low, and Fe's mean surface energy matched measurement; other magnets' are untested."}, "notes": ["The slab was started in the crystal's magnetic order, and no other was tried at the face.", "The surface stress is rough: in our test on one face of a metal, it went from 0.8 to 1.9 N/m with the mesh and the thickness.", "The moments are sizes, for each element's outermost atoms, however deep those lie. Each is within a sphere whose radius is about 0.4 of its atom's shortest bond, so a change in that bond at the face changes the value by that alone.", "The cut leaves half of one plane on each side, and a face that ends in a whole plane can have very different values.", "The slab is bare and stoichiometric. A learned potential (PET-OMat) chose its cut and starting positions, from which r²SCAN relaxed it. A reconstruction may have been missed, and no other thickness was tried.", "The remaining notes are on the crystal's structure and ground state.", "Without a U, r²SCAN can turn an insulating sulfide or selenide with moments into a metal, as r²SCAN did GaV₄S₈ in our tests, though most such metals had no gap in HSE06 either.", "r²SCAN can give a metal moments that are too large, or that the real one lacks, and can choose the wrong order."], "structure": {"cell": {"a": 6.076, "c": 13.158}, "sites": [["Mn", "2c", "1/3", "2/3", 0.25], ["Nb", "2a", 0, 0, 0], ["Nb", "4f", "1/3", "2/3", 0.0008], ["Se", "12i", 0.006, 0.3337, 0.8744]], "relaxed_in": "r²SCAN", "starting_structure": "a calculated one from the Materials Cloud three-dimensional crystals database, as copied in the data set Massive Atomic Diversity", "slab": {"atoms": 40, "thickness_A": 10.5, "surface_cell": {"a": 6.08, "b": 13.16, "gamma": 90.0}}}, "values": {"surface_energy_J_per_m2": 1.14, "work_function_eV": 4.6, "tensile_surface_stress_averaged_over_directions_N_per_m": 0.2, "outer_atoms_move_out_from_slab_middle_A": {"Se": 0.03, "Nb": -0.41}, "moment_within_spheres_of_topmost_atoms_μB": {"Mn": 4.04}, "their_moment_within_spheres_in_the_crystal_μB": {"Mn": 4.22}}, "ground_state": {"method": "r²SCAN", "program": "dft", "energy_above_hull_meV_per_atom": 0, "magnetic_order": "ferromagnetic"}, "notes_on_the_results": {"notes": ["The cut breaks 10.0 Nb–Nb (3.51 Å), 10.0 Nb–Se (2.60 to 2.64 Å) and 2.5 Mn–Se (2.63 Å) bonds per nm², for the two new faces together.", "Another cut of this face gives 1.14 J/m², as the mean of its two sides."]}, "run_times": {"this_property": ["The learned potential PET-OMat, first guess at the structure, which DFT may not use (20 atoms): 9 s on 4 vCPUs (Intel Xeon).", "The learned potential PET-OMat, screening and relaxations of candidate slabs, 3 runs (at most 96 atoms): from 39 s (1 face) to 1.9 min (9 faces) on 16 vCPUs, summing to 3.5 min.", "r²SCAN relaxation in a fixed cell, 6 runs (spin-polarised, cell with vacuum): from 3.1 min (20 atoms, 36 k-points, 4 steps) to 16 min (60 atoms, 18 k-points, 7 steps) on 16 vCPUs, summing to 43 min.", "r²SCAN single point, 10 runs (spin-polarised): from 2.1 min (20 atoms, 405 k-points) to 9.7 min (60 atoms, 36 k-points, cell with vacuum) on 16 vCPUs (Intel Xeon), summing to 55 min.", "Together these used 27 vCPU-hours.", "These runs were for 6 cuts of its faces together."]}}